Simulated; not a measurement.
{"material": "amorphous B₀.₉Si₀.₁O₁.₅₅ on 4H-SiC", "family": "amorphous insulators on GaN and silicon carbide", "design": {"channel": "4H-SiC", "host": "B", "guest": "Si", "share": 0.1, "nitrogen": 0}, "what": "one periodic stack of amorphous B₀.₉Si₀.₁O₁.₅₅ and 4H-SiC(0001), with two interfaces", "formula": "B42C120H24O85Si125", "method": "Quenched from the melt with the learned potential PET-MAD, and partly relaxed in r²SCAN with the channel's inner planes held. The barriers use this stack's line-up, HSE06 edges for the channel, and dielectric-dependent PBE0 edges for the vibrating glass. The channel is two mirrored halves, whose backs are capped with hydrogen and face each other across a gap.", "check_against_measurements": {"summary": "Barriers for holes were compared with 18 photoemission values from three groups, mostly of simple oxides on GaN. A change of insulator within one group's values was 0.63 eV off, against 1.03 eV for predicting no change, but among the metal oxides alone it was hardly better than predicting no change. Barriers for electrons failed the same check (1.6 eV off, no better than no change), and oxynitrides, the interface's own dipole and the other properties are unchecked.", "properties": {"barrier for holes": {"bar": "missed, with an error in a change of 0.63 eV, where 0.5 was allowed and predicting no change gives 1.03", "least_change_taken_as_resolved": "0.65 eV"}}, "failed": {"barrier for electrons": "an error in a change of 1.63 eV, against a bar of 0.50 and 1.60 for predicting no change"}}, "known_limit": "Against 12 measured cases on GaN and SiC, ten of this method's conduction edges were within about 0.8 eV, as often high as low. MgO's was about 3 eV too low, and that of an oxide of Al and Ti 1.5 eV too high. So a change in the barrier for electrons between insulators was no better than predicting none.", "caveats": ["By our own rule, a cell is partly crystallised if its cations' strongest Bragg peak is over half a perfect crystal's. Glassy ones have 0.15 to 0.4 of it, and some lie between.", "The hybrid's gaps of these glasses can miss those of real films by about 2 eV either way. Silica's is 9.9 eV against a measured 8.9 (Afanas'ev and Stesmans, 2000), and MgO's barriers on GaN are 2.3 eV for holes and 0.1 for electrons, against a measured 1.2 and 2.8 (Supardan and colleagues, 2019)."], "quench_ps": 13.8, "partly_crystallised": false, "strongest_bragg_peak_of_the_cations": 0.183, "barriers_ev": {"electrons": 3.811, "holes": 3.704}, "r2scan_gap_at_one_k_point_ev": 3.08, "largest_force_left_ev_angstrom": 0.118, "structure_from_learned_potential": {"lattice_angstrom": [[9.228, 5.328, 0.0], [-9.228, 5.328, 0.0], [0.0, 0.0, 45.955]], "sites_fractional": [["Si", 0.9974, 0.4947, 0.5995], ["Si", 0.1584, 0.8304, 0.5973], ["Si", 0.9976, 0.0034, 0.5953], ["Si", 0.1701, 0.3384, 0.5958], ["Si", 0.3342, 0.6728, 0.5937], ["Si", 0.333, 0.1699, 0.5983], ["Si", 0.4929, 0.5012, 0.5972], ["Si", 0.6612, 0.8345, 0.5952], ["Si", 0.4979, 0.9975, 0.5945], ["Si", 0.6659, 0.3297, 0.5972], ["Si", 0.8363, 0.6693, 0.5968], ["Si", 0.8339, 0.1678, 0.5937], ["C", 0.161, 0.6644, 0.5838], ["C", 0.3291, 0.9997, 0.5846], ["C", 0.1678, 0.1692, 0.5831], ["C", 0.3329, 0.5041, 0.5813], ["C", 0.4994, 0.8352, 0.5794], ["C", 0.4999, 0.3353, 0.5842], ["C", 0.6658, 0.6665, 0.5847], ["C", 0.83, 0.9986, 0.5818], ["C", 0.6642, 0.1658, 0.5819], ["C", 0.833, 0.4986, 0.5844], ["C", 0.9982, 0.8359, 0.5821], ["C", 0.0018, 0.3355, 0.5825], ["Si", 0.1647, 0.6656, 0.542], ["Si", 0.3319, 0.9998, 0.5422], ["Si", 0.1673, 0.1672, 0.5418], ["Si", 0.3334, 0.5007, 0.541], ["Si", 0.5002, 0.8338, 0.54], ["Si", 0.4999, 0.3337, 0.5423], ["Si", 0.6664, 0.6663, 0.5422], ["Si", 0.8325, 0.9993, 0.541], ["Si", 0.666, 0.1665, 0.5411], ["Si", 0.8336, 0.4995, 0.5424], ["Si", 0.9998, 0.8338, 0.5414], ["Si", 0.001, 0.3348, 0.5415], ["C", 0.1667, 0.5, 0.528], ["C", 0.3333, 0.8333, 0.528], ["C", 0.1667, 1.0, 0.528], ["C", 0.3333, 0.3333, 0.528], ["C", 0.5, 0.6667, 0.528], ["C", 0.5, 0.1667, 0.528], ["C", 0.6667, 0.5, 0.528], ["C", 0.8333, 0.8333, 0.528], ["C", 0.6667, 1.0, 0.528], ["C", 0.8333, 0.3333, 0.528], ["C", 0.0, 0.6667, 0.528], ["C", 0.0, 0.1667, 0.528], ["Si", 0.1667, 0.5, 0.4867], ["Si", 0.3333, 0.8333, 0.4867], ["Si", 0.1667, 1.0, 0.4867], ["Si", 0.3333, 0.3333, 0.4867], ["Si", 0.5, 0.6667, 0.4867], ["Si", 0.5, 0.1667, 0.4867], ["Si", 0.6667, 0.5, 0.4867], ["Si", 0.8333, 0.8333, 0.4867], ["Si", 0.6667, 1.0, 0.4867], ["Si", 0.8333, 0.3333, 0.4867], ["Si", 0.0, 0.6667, 0.4867], ["Si", 0.0, 0.1667, 0.4867], ["C", 0.1667, 0.6667, 0.473], ["C", 0.3333, 0.0, 0.473], ["C", 0.1667, 0.1667, 0.473], ["C", 0.3333, 0.5, 0.473], ["C", 0.5, 0.8333, 0.473], ["C", 0.5, 0.3333, 0.473], ["C", 0.6667, 0.6667, 0.473], ["C", 0.8333, 0.0, 0.473], ["C", 0.6667, 0.1667, 0.473], ["C", 0.8333, 0.5, 0.473], ["C", 0.0, 0.8333, 0.473], ["C", 0.0, 0.3333, 0.473], ["Si", 0.1667, 0.6667, 0.4319], ["Si", 0.3333, 0.0, 0.4319], ["Si", 0.1667, 0.1667, 0.4319], ["Si", 0.3333, 0.5, 0.4319], ["Si", 0.5, 0.8333, 0.4319], ["Si", 0.5, 0.3333, 0.4319], ["Si", 0.6667, 0.6667, 0.4319], ["Si", 0.8333, 0.0, 0.4319], ["Si", 0.6667, 0.1667, 0.4319], ["Si", 0.8333, 0.5, 0.4319], ["Si", 0.0, 0.8333, 0.4319], ["Si", 0.0, 0.3333, 0.4319], ["C", 1.0, 0.5, 0.4184], ["C", 0.1667, 0.8333, 0.4184], ["C", 0.0, 0.0, 0.4184], ["C", 0.1667, 0.3333, 0.4184], ["C", 0.3333, 0.6667, 0.4184], ["C", 0.3333, 0.1667, 0.4184], ["C", 0.5, 0.5, 0.4184], ["C", 0.6667, 0.8333, 0.4184], ["C", 0.5, 1.0, 0.4184], ["C", 0.6667, 0.3333, 0.4184], ["C", 0.8333, 0.6667, 0.4184], ["C", 0.8333, 0.1667, 0.4184], ["Si", 1.0, 0.5, 0.3772], ["Si", 0.1667, 0.8333, 0.3772], ["Si", 0.0, 0.0, 0.3772], ["Si", 0.1667, 0.3333, 0.3772], ["Si", 0.3333, 0.6667, 0.3772], ["Si", 0.3333, 0.1667, 0.3772], ["Si", 0.5, 0.5, 0.3772], ["Si", 0.6667, 0.8333, 0.3772], ["Si", 0.5, 1.0, 0.3772], ["Si", 0.6667, 0.3333, 0.3772], ["Si", 0.8333, 0.6667, 0.3772], ["Si", 0.8333, 0.1667, 0.3772], ["C", 0.1667, 0.6667, 0.3634], ["C", 0.3333, 0.0, 0.3634], ["C", 0.1667, 0.1667, 0.3634], ["C", 0.3333, 0.5, 0.3634], ["C", 0.5, 0.8333, 0.3634], ["C", 0.5, 0.3333, 0.3634], ["C", 0.6667, 0.6667, 0.3634], ["C", 0.8333, 0.0, 0.3634], ["C", 0.6667, 0.1667, 0.3634], ["C", 0.8333, 0.5, 0.3634], ["C", 0.0, 0.8333, 0.3634], ["C", 0.0, 0.3333, 0.3634], ["H", 0.1667, 0.6667, 0.3402], ["H", 0.3333, 0.0, 0.3402], ["H", 0.1667, 0.1667, 0.3402], ["H", 0.3333, 0.5, 0.3402], ["H", 0.5, 0.8333, 0.3402], ["H", 0.5, 0.3333, 0.3402], ["H", 0.6667, 0.6667, 0.3402], ["H", 0.8333, 0.0, 0.3402], ["H", 0.6667, 0.1667, 0.3402], ["H", 0.8333, 0.5, 0.3402], ["H", 0.0, 0.8333, 0.3402], ["H", 0.0, 0.3333, 0.3402], ["Si", 0.0024, 0.5054, 0.9991], ["Si", 0.1645, 0.8363, 0.0005], ["Si", 0.0, 0.999, 0.0004], ["Si", 0.1724, 0.3401, 0.0003], ["Si", 0.34, 0.6746, 0.0009], ["Si", 0.3314, 0.1671, 0.9996], ["Si", 0.4941, 0.4986, 0.9998], ["Si", 0.6628, 0.8351, 0.9998], ["Si", 0.5052, 0.0076, 0.0012], ["Si", 0.6652, 0.3305, 0.0006], ["Si", 0.8362, 0.6723, 0.0003], ["Si", 0.8369, 0.1715, 0.9991], ["C", 0.1694, 0.6706, 0.0128], ["C", 0.3339, 0.0021, 0.0133], ["C", 0.166, 0.169, 0.0131], ["C", 0.3347, 0.5052, 0.0148], ["C", 0.5022, 0.8401, 0.0147], ["C", 0.4988, 0.334, 0.0132], ["C", 0.6646, 0.6666, 0.0122], ["C", 0.833, 0.0016, 0.0123], ["C", 0.6718, 0.1701, 0.0148], ["C", 0.8325, 0.5014, 0.0123], ["C", 0.0001, 0.835, 0.0159], ["C", 0.0032, 0.3378, 0.0126], ["Si", 0.1671, 0.6673, 0.0545], ["Si", 0.3331, 0.0003, 0.0547], ["Si", 0.1665, 0.1669, 0.0546], ["Si", 0.3336, 0.5009, 0.0552], ["Si", 0.5004, 0.8347, 0.0553], ["Si", 0.4996, 0.3334, 0.0546], ["Si", 0.6662, 0.6666, 0.0543], ["Si", 0.833, 0.0001, 0.0543], ["Si", 0.668, 0.1671, 0.0553], ["Si", 0.8332, 0.5003, 0.0543], ["Si", 0.0, 0.8336, 0.0557], ["Si", 0.0005, 0.3342, 0.0544], ["C", 0.1667, 0.5, 0.0684], ["C", 0.3333, 0.8333, 0.0684], ["C", 0.1667, 1.0, 0.0684], ["C", 0.3333, 0.3333, 0.0684], ["C", 0.5, 0.6667, 0.0684], ["C", 0.5, 0.1667, 0.0684], ["C", 0.6667, 0.5, 0.0684], ["C", 0.8333, 0.8333, 0.0684], ["C", 0.6667, 1.0, 0.0684], ["C", 0.8333, 0.3333, 0.0684], ["C", 0.0, 0.6667, 0.0684], ["C", 0.0, 0.1667, 0.0684], ["Si", 0.1667, 0.5, 0.1096], ["Si", 0.3333, 0.8333, 0.1096], ["Si", 0.1667, 1.0, 0.1096], ["Si", 0.3333, 0.3333, 0.1096], ["Si", 0.5, 0.6667, 0.1096], ["Si", 0.5, 0.1667, 0.1096], ["Si", 0.6667, 0.5, 0.1096], ["Si", 0.8333, 0.8333, 0.1096], ["Si", 0.6667, 1.0, 0.1096], ["Si", 0.8333, 0.3333, 0.1096], ["Si", 0.0, 0.6667, 0.1096], ["Si", 0.0, 0.1667, 0.1096], ["C", 0.1667, 0.6667, 0.1233], ["C", 0.3333, 0.0, 0.1233], ["C", 0.1667, 0.1667, 0.1233], ["C", 0.3333, 0.5, 0.1233], ["C", 0.5, 0.8333, 0.1233], ["C", 0.5, 0.3333, 0.1233], ["C", 0.6667, 0.6667, 0.1233], ["C", 0.8333, 0.0, 0.1233], ["C", 0.6667, 0.1667, 0.1233], ["C", 0.8333, 0.5, 0.1233], ["C", 0.0, 0.8333, 0.1233], ["C", 0.0, 0.3333, 0.1233], ["Si", 0.1667, 0.6667, 0.1644], ["Si", 0.3333, 0.0, 0.1644], ["Si", 0.1667, 0.1667, 0.1644], ["Si", 0.3333, 0.5, 0.1644], ["Si", 0.5, 0.8333, 0.1644], ["Si", 0.5, 0.3333, 0.1644], ["Si", 0.6667, 0.6667, 0.1644], ["Si", 0.8333, 0.0, 0.1644], ["Si", 0.6667, 0.1667, 0.1644], ["Si", 0.8333, 0.5, 0.1644], ["Si", 0.0, 0.8333, 0.1644], ["Si", 0.0, 0.3333, 0.1644], ["C", 1.0, 0.5, 0.1779], ["C", 0.1667, 0.8333, 0.1779], ["C", 0.0, 0.0, 0.1779], ["C", 0.1667, 0.3333, 0.1779], ["C", 0.3333, 0.6667, 0.1779], ["C", 0.3333, 0.1667, 0.1779], ["C", 0.5, 0.5, 0.1779], ["C", 0.6667, 0.8333, 0.1779], ["C", 0.5, 1.0, 0.1779], ["C", 0.6667, 0.3333, 0.1779], ["C", 0.8333, 0.6667, 0.1779], ["C", 0.8333, 0.1667, 0.1779], ["Si", 1.0, 0.5, 0.2192], ["Si", 0.1667, 0.8333, 0.2192], ["Si", 0.0, 0.0, 0.2192], ["Si", 0.1667, 0.3333, 0.2192], ["Si", 0.3333, 0.6667, 0.2192], ["Si", 0.3333, 0.1667, 0.2192], ["Si", 0.5, 0.5, 0.2192], ["Si", 0.6667, 0.8333, 0.2192], ["Si", 0.5, 1.0, 0.2192], ["Si", 0.6667, 0.3333, 0.2192], ["Si", 0.8333, 0.6667, 0.2192], ["Si", 0.8333, 0.1667, 0.2192], ["C", 0.1667, 0.6667, 0.2329], ["C", 0.3333, 0.0, 0.2329], ["C", 0.1667, 0.1667, 0.2329], ["C", 0.3333, 0.5, 0.2329], ["C", 0.5, 0.8333, 0.2329], ["C", 0.5, 0.3333, 0.2329], ["C", 0.6667, 0.6667, 0.2329], ["C", 0.8333, 0.0, 0.2329], ["C", 0.6667, 0.1667, 0.2329], ["C", 0.8333, 0.5, 0.2329], ["C", 0.0, 0.8333, 0.2329], ["C", 0.0, 0.3333, 0.2329], ["H", 0.1667, 0.6667, 0.2562], ["H", 0.3333, 0.0, 0.2562], ["H", 0.1667, 0.1667, 0.2562], ["H", 0.3333, 0.5, 0.2562], ["H", 0.5, 0.8333, 0.2562], ["H", 0.5, 0.3333, 0.2562], ["H", 0.6667, 0.6667, 0.2562], ["H", 0.8333, 0.0, 0.2562], ["H", 0.6667, 0.1667, 0.2562], ["H", 0.8333, 0.5, 0.2562], ["H", 0.0, 0.8333, 0.2562], ["H", 0.0, 0.3333, 0.2562], ["O", 0.9975, 0.3352, 0.8754], ["O", 0.37, 0.6907, 0.9654], ["O", 0.7435, 0.2138, 0.8727], ["O", 0.2717, 0.1655, 0.9143], ["O", 0.5023, 0.1917, 0.6703], ["O", 0.9124, 0.9966, 0.7244], ["O", 0.1927, 0.7397, 0.7256], ["B", 0.7982, 0.1259, 0.6547], ["B", 0.2364, 0.2013, 0.7882], ["O", 0.0018, 0.4196, 0.7922], ["B", 0.3281, 0.4417, 0.9504], ["O", 0.8812, 0.356, 0.9271], ["B", 0.9547, 0.4967, 0.9365], ["O", 0.0664, 0.9582, 0.8425], ["O", 0.31, 0.5309, 0.668], ["O", 0.8481, 0.1797, 0.6282], ["B", 0.973, 0.5021, 0.6652], ["O", 0.0922, 0.1413, 0.7936], ["O", 0.5871, 0.7896, 0.8547], ["B", 0.0117, 0.7653, 0.7846], ["B", 0.1669, 0.6925, 0.7538], ["B", 0.8934, 0.3244, 0.7137], ["B", 0.3233, 0.463, 0.6445], ["B", 0.4003, 0.6196, 0.6893], ["O", 0.626, 0.8367, 0.6306], ["O", 0.8451, 0.1787, 0.9637], ["O", 0.9787, 0.6065, 0.9182], ["Si", 0.9119, 0.8609, 0.7083], ["O", 0.9087, 0.6398, 0.7973], ["O", 0.8812, 0.3813, 0.7398], ["O", 0.6683, 0.3074, 0.6324], ["O", 0.6049, 0.4643, 0.7145], ["O", 0.457, 0.7664, 0.6883], ["O", 0.8517, 0.0468, 0.6678], ["B", 0.7094, 0.9115, 0.8464], ["B", 0.4029, 0.6036, 0.9073], ["B", 0.442, 0.7207, 0.8592], ["B", 0.0198, 0.2433, 0.8921], ["B", 0.0012, 0.8379, 0.9622], ["O", 0.2393, 0.4891, 0.8039], ["O", 0.5006, 0.7283, 0.9217], ["O", 0.3255, 0.1651, 0.9643], ["Si", 0.4333, 0.4004, 0.7092], ["O", 0.3381, 0.3381, 0.7961], ["O", 0.1238, 0.2125, 0.8843], ["B", 0.3578, 0.1899, 0.7475], ["B", 0.8134, 0.0396, 0.7171], ["O", 0.3226, 0.4756, 0.9222], ["B", 0.8736, 0.3418, 0.8726], ["O", 0.8708, 0.7081, 0.9651], ["O", 0.903, 0.7235, 0.8746], ["O", 0.4586, 0.4994, 0.6323], ["O", 0.968, 0.911, 0.675], ["B", 0.7721, 0.5247, 0.7949], ["B", 0.1556, 0.8411, 0.7175], ["B", 0.9817, 0.0007, 0.7887], ["O", 0.678, 0.6387, 0.7535], ["O", 0.7824, 0.1637, 0.7836], ["O", 0.461, 0.4858, 0.9642], ["O", 0.1452, 0.7005, 0.8727], ["Si", 0.9537, 0.8926, 0.8692], ["O", 0.3386, 0.2978, 0.7358], ["O", 0.3696, 0.3099, 0.6787], ["O", 0.1253, 0.8075, 0.6327], ["B", 0.1448, 0.5007, 0.786], ["O", 0.0003, 0.9672, 0.9651], ["B", 0.1445, 0.1154, 0.9001], ["O", 0.4982, 0.9679, 0.6301], ["O", 0.8605, 0.1837, 0.7152], ["O", 0.3647, 0.7118, 0.6287], ["B", 0.1991, 0.9757, 0.8374], ["O", 0.6338, 0.825, 0.9646], ["B", 0.6791, 0.6052, 0.725], ["O", 0.9885, 0.6366, 0.6703], ["B", 0.4447, 0.1487, 0.8472], ["B", 0.4953, 0.8365, 0.6332], ["B", 0.2394, 0.7712, 0.8504], ["O", 0.4473, 0.1499, 0.734], ["O", 0.3567, 0.7586, 0.8443], ["O", 0.198, 0.3588, 0.9648], ["O", 0.6462, 0.2988, 0.9653], ["O", 0.1963, 0.3628, 0.6309], ["O", 0.4859, 0.9763, 0.7125], ["B", 0.6163, 0.1894, 0.8622], ["B", 0.399, 0.0319, 0.7165], ["O", 0.3382, 0.1826, 0.6339], ["B", 0.623, 0.213, 0.6559], ["O", 0.482, 0.1629, 0.928], ["O", 0.0096, 0.5231, 0.9641], ["O", 0.0065, 0.8898, 0.7837], ["O", 0.6549, 0.5419, 0.8005], ["B", 0.6003, 0.5862, 0.7789], ["O", 0.946, 0.1807, 0.9179], ["O", 0.745, 0.3908, 0.7863], ["O", 0.1931, 0.585, 0.7614], ["O", 0.0205, 0.8168, 0.7232], ["O", 0.8635, 0.6789, 0.6323], ["O", 0.2196, 0.8622, 0.8324], ["O", 0.9397, 0.4016, 0.6872], ["O", 0.8785, 0.4701, 0.868], ["O", 0.993, 0.0164, 0.6302], ["B", 0.5544, 0.1658, 0.9529], ["O", 0.3812, 0.6066, 0.8786], ["O", 0.2582, 0.9703, 0.7061], ["O", 0.5194, 0.035, 0.9657], ["O", 0.712, 0.0097, 0.8262], ["O", 0.1304, 0.7657, 0.7733], ["O", 0.425, 0.5495, 0.7114], ["O", 0.7589, 0.7123, 0.7057], ["B", 0.4033, 0.2288, 0.6606], ["O", 0.8334, 0.9349, 0.8605], ["B", 0.5383, 0.8898, 0.7053], ["B", 0.9938, 0.7141, 0.6457], ["B", 0.5025, 0.7495, 0.9507], ["Si", 0.8509, 0.3336, 0.7746], ["O", 0.1321, 0.8398, 0.9652], ["B", 0.8916, 0.2389, 0.9367], ["B", 0.356, 0.1599, 0.9353], ["O", 0.2869, 0.125, 0.7722], ["O", 0.314, 0.1156, 0.8368], ["Si", 0.977, 0.627, 0.8829], ["O", 0.6961, 0.1493, 0.6675], ["O", 0.4728, 0.5851, 0.783], ["O", 0.9915, 0.4777, 0.6354], ["O", 0.482, 0.0619, 0.8641], ["B", 0.7832, 0.0554, 0.8], ["B", 0.9365, 0.9928, 0.6573], ["O", 0.5779, 0.2763, 0.8457], ["B", 0.3511, 0.4716, 0.7947], ["O", 0.8435, 0.9765, 0.7895], ["O", 0.6738, 0.9268, 0.7141], ["O", 0.0443, 0.9708, 0.899]]}, "structure_after_r2scan": {"lattice_angstrom": [[9.228, 5.328, 0.0], [-9.228, 5.328, 0.0], [0.0, 0.0, 45.955]], "sites_fractional": [["Si", 0.9986, 0.4925, 0.599], ["Si", 0.1592, 0.8277, 0.5973], ["Si", 0.9992, 0.0001, 0.595], ["Si", 0.1711, 0.3364, 0.596], ["Si", 0.3347, 0.6699, 0.594], ["Si", 0.3343, 0.1669, 0.5984], ["Si", 0.4945, 0.4986, 0.5971], ["Si", 0.6627, 0.8327, 0.5951], ["Si", 0.4982, 0.9951, 0.5945], ["Si", 0.6674, 0.3266, 0.5974], ["Si", 0.837, 0.6665, 0.5969], ["Si", 0.8362, 0.1654, 0.5939], ["C", 0.1626, 0.6626, 0.5837], ["C", 0.3297, 0.9975, 0.5845], ["C", 0.169, 0.1673, 0.5834], ["C", 0.3339, 0.5021, 0.5814], ["C", 0.4997, 0.8329, 0.5795], ["C", 0.5014, 0.3329, 0.5844], ["C", 0.6668, 0.6647, 0.5847], ["C", 0.8315, 0.9965, 0.5817], ["C", 0.6658, 0.1631, 0.5821], ["C", 0.8331, 0.4961, 0.5843], ["C", 0.9989, 0.8331, 0.582], ["C", 0.0029, 0.3335, 0.5824], ["Si", 0.1651, 0.6653, 0.542], ["Si", 0.3319, 0.9993, 0.5422], ["Si", 0.1675, 0.167, 0.5419], ["Si", 0.3334, 0.5004, 0.5411], ["Si", 0.5002, 0.8334, 0.5401], ["Si", 0.5003, 0.3333, 0.5424], ["Si", 0.6666, 0.6661, 0.5422], ["Si", 0.8325, 0.9988, 0.5411], ["Si", 0.6662, 0.166, 0.5413], ["Si", 0.8334, 0.499, 0.5424], ["Si", 0.9999, 0.8332, 0.5414], ["Si", 0.0012, 0.3344, 0.5416], ["C", 0.1667, 0.5, 0.528], ["C", 0.3333, 0.8333, 0.528], ["C", 0.1667, 1.0, 0.528], ["C", 0.3333, 0.3333, 0.528], ["C", 0.5, 0.6667, 0.528], ["C", 0.5, 0.1667, 0.528], ["C", 0.6667, 0.5, 0.528], ["C", 0.8333, 0.8333, 0.528], ["C", 0.6667, 1.0, 0.528], ["C", 0.8333, 0.3333, 0.528], ["C", 0.0, 0.6667, 0.528], ["C", 0.0, 0.1667, 0.528], ["Si", 0.1667, 0.5, 0.4867], ["Si", 0.3333, 0.8333, 0.4867], ["Si", 0.1667, 1.0, 0.4867], ["Si", 0.3333, 0.3333, 0.4867], ["Si", 0.5, 0.6667, 0.4867], ["Si", 0.5, 0.1667, 0.4867], ["Si", 0.6667, 0.5, 0.4867], ["Si", 0.8333, 0.8333, 0.4867], ["Si", 0.6667, 1.0, 0.4867], ["Si", 0.8333, 0.3333, 0.4867], ["Si", 0.0, 0.6667, 0.4867], ["Si", 0.0, 0.1667, 0.4867], ["C", 0.1667, 0.6667, 0.473], ["C", 0.3333, 0.0, 0.473], ["C", 0.1667, 0.1667, 0.473], ["C", 0.3333, 0.5, 0.473], ["C", 0.5, 0.8333, 0.473], ["C", 0.5, 0.3333, 0.473], ["C", 0.6667, 0.6667, 0.473], ["C", 0.8333, 0.0, 0.473], ["C", 0.6667, 0.1667, 0.473], ["C", 0.8333, 0.5, 0.473], ["C", 0.0, 0.8333, 0.473], ["C", 0.0, 0.3333, 0.473], ["Si", 0.1667, 0.6667, 0.4319], ["Si", 0.3333, 0.0, 0.4319], ["Si", 0.1667, 0.1667, 0.4319], ["Si", 0.3333, 0.5, 0.4319], ["Si", 0.5, 0.8333, 0.4319], ["Si", 0.5, 0.3333, 0.4319], ["Si", 0.6667, 0.6667, 0.4319], ["Si", 0.8333, 0.0, 0.4319], ["Si", 0.6667, 0.1667, 0.4319], ["Si", 0.8333, 0.5, 0.4319], ["Si", 0.0, 0.8333, 0.4319], ["Si", 0.0, 0.3333, 0.4319], ["C", 1.0, 0.5, 0.4184], ["C", 0.1667, 0.8333, 0.4184], ["C", 0.0, 0.0, 0.4184], ["C", 0.1667, 0.3333, 0.4184], ["C", 0.3333, 0.6667, 0.4184], ["C", 0.3333, 0.1667, 0.4184], ["C", 0.5, 0.5, 0.4184], ["C", 0.6667, 0.8333, 0.4184], ["C", 0.5, 1.0, 0.4184], ["C", 0.6667, 0.3333, 0.4184], ["C", 0.8333, 0.6667, 0.4184], ["C", 0.8333, 0.1667, 0.4184], ["Si", 1.0, 0.5, 0.3772], ["Si", 0.1667, 0.8333, 0.3772], ["Si", 0.0, 0.0, 0.3772], ["Si", 0.1667, 0.3333, 0.3772], ["Si", 0.3333, 0.6667, 0.3772], ["Si", 0.3333, 0.1667, 0.3772], ["Si", 0.5, 0.5, 0.3772], ["Si", 0.6667, 0.8333, 0.3772], ["Si", 0.5, 1.0, 0.3772], ["Si", 0.6667, 0.3333, 0.3772], ["Si", 0.8333, 0.6667, 0.3772], ["Si", 0.8333, 0.1667, 0.3772], ["C", 0.1667, 0.6667, 0.3634], ["C", 0.3333, 0.0, 0.3634], ["C", 0.1667, 0.1667, 0.3634], ["C", 0.3333, 0.5, 0.3634], ["C", 0.5, 0.8333, 0.3634], ["C", 0.5, 0.3333, 0.3634], ["C", 0.6667, 0.6667, 0.3634], ["C", 0.8333, 0.0, 0.3634], ["C", 0.6667, 0.1667, 0.3634], ["C", 0.8333, 0.5, 0.3634], ["C", 0.0, 0.8333, 0.3634], ["C", 0.0, 0.3333, 0.3634], ["H", 0.1667, 0.6667, 0.3402], ["H", 0.3333, 0.0, 0.3402], ["H", 0.1667, 0.1667, 0.3402], ["H", 0.3333, 0.5, 0.3402], ["H", 0.5, 0.8333, 0.3402], ["H", 0.5, 0.3333, 0.3402], ["H", 0.6667, 0.6667, 0.3402], ["H", 0.8333, 0.0, 0.3402], ["H", 0.6667, 0.1667, 0.3402], ["H", 0.8333, 0.5, 0.3402], ["H", 0.0, 0.8333, 0.3402], ["H", 0.0, 0.3333, 0.3402], ["Si", 0.0009, 0.5025, 0.9989], ["Si", 0.1634, 0.834, 0.0005], ["Si", 0.9988, 0.9973, 0.0004], ["Si", 0.1714, 0.3383, 0.0004], ["Si", 0.3389, 0.6726, 0.0008], ["Si", 0.33, 0.1648, 0.9993], ["Si", 0.4938, 0.4968, 0.0001], ["Si", 0.662, 0.8333, 0.9997], ["Si", 0.5042, 0.0061, 0.0013], ["Si", 0.6645, 0.3292, 0.0005], ["Si", 0.835, 0.67, 0.0002], ["Si", 0.835, 0.1692, 0.9998], ["C", 0.1681, 0.6683, 0.0126], ["C", 0.3327, 0.0002, 0.0133], ["C", 0.1653, 0.1674, 0.013], ["C", 0.334, 0.5038, 0.0149], ["C", 0.5013, 0.8386, 0.0147], ["C", 0.498, 0.332, 0.0131], ["C", 0.6643, 0.6654, 0.0122], ["C", 0.8321, 0.9998, 0.0124], ["C", 0.6706, 0.1689, 0.015], ["C", 0.8319, 0.4998, 0.0123], ["C", 0.999, 0.8334, 0.016], ["C", 0.0023, 0.336, 0.0127], ["Si", 0.167, 0.6669, 0.0544], ["Si", 0.3328, 0.9999, 0.0546], ["Si", 0.1664, 0.1665, 0.0545], ["Si", 0.3333, 0.5007, 0.0552], ["Si", 0.5003, 0.8345, 0.0552], ["Si", 0.4994, 0.3329, 0.0545], ["Si", 0.6662, 0.6662, 0.0542], ["Si", 0.8328, 0.9996, 0.0543], ["Si", 0.6677, 0.1669, 0.0553], ["Si", 0.833, 0.4998, 0.0543], ["Si", 0.9998, 0.8333, 0.0556], ["Si", 0.0005, 0.334, 0.0543], ["C", 0.1667, 0.5, 0.0684], ["C", 0.3333, 0.8333, 0.0684], ["C", 0.1667, 1.0, 0.0684], ["C", 0.3333, 0.3333, 0.0684], ["C", 0.5, 0.6667, 0.0684], ["C", 0.5, 0.1667, 0.0684], ["C", 0.6667, 0.5, 0.0684], ["C", 0.8333, 0.8333, 0.0684], ["C", 0.6667, 1.0, 0.0684], ["C", 0.8333, 0.3333, 0.0684], ["C", 0.0, 0.6667, 0.0684], ["C", 0.0, 0.1667, 0.0684], ["Si", 0.1667, 0.5, 0.1096], ["Si", 0.3333, 0.8333, 0.1096], ["Si", 0.1667, 1.0, 0.1096], ["Si", 0.3333, 0.3333, 0.1096], ["Si", 0.5, 0.6667, 0.1096], ["Si", 0.5, 0.1667, 0.1096], ["Si", 0.6667, 0.5, 0.1096], ["Si", 0.8333, 0.8333, 0.1096], ["Si", 0.6667, 1.0, 0.1096], ["Si", 0.8333, 0.3333, 0.1096], ["Si", 0.0, 0.6667, 0.1096], ["Si", 0.0, 0.1667, 0.1096], ["C", 0.1667, 0.6667, 0.1233], ["C", 0.3333, 0.0, 0.1233], ["C", 0.1667, 0.1667, 0.1233], ["C", 0.3333, 0.5, 0.1233], ["C", 0.5, 0.8333, 0.1233], ["C", 0.5, 0.3333, 0.1233], ["C", 0.6667, 0.6667, 0.1233], ["C", 0.8333, 0.0, 0.1233], ["C", 0.6667, 0.1667, 0.1233], ["C", 0.8333, 0.5, 0.1233], ["C", 0.0, 0.8333, 0.1233], ["C", 0.0, 0.3333, 0.1233], ["Si", 0.1667, 0.6667, 0.1644], ["Si", 0.3333, 0.0, 0.1644], ["Si", 0.1667, 0.1667, 0.1644], ["Si", 0.3333, 0.5, 0.1644], ["Si", 0.5, 0.8333, 0.1644], ["Si", 0.5, 0.3333, 0.1644], ["Si", 0.6667, 0.6667, 0.1644], ["Si", 0.8333, 0.0, 0.1644], ["Si", 0.6667, 0.1667, 0.1644], ["Si", 0.8333, 0.5, 0.1644], ["Si", 0.0, 0.8333, 0.1644], ["Si", 0.0, 0.3333, 0.1644], ["C", 1.0, 0.5, 0.1779], ["C", 0.1667, 0.8333, 0.1779], ["C", 0.0, 0.0, 0.1779], ["C", 0.1667, 0.3333, 0.1779], ["C", 0.3333, 0.6667, 0.1779], ["C", 0.3333, 0.1667, 0.1779], ["C", 0.5, 0.5, 0.1779], ["C", 0.6667, 0.8333, 0.1779], ["C", 0.5, 1.0, 0.1779], ["C", 0.6667, 0.3333, 0.1779], ["C", 0.8333, 0.6667, 0.1779], ["C", 0.8333, 0.1667, 0.1779], ["Si", 1.0, 0.5, 0.2192], ["Si", 0.1667, 0.8333, 0.2192], ["Si", 0.0, 0.0, 0.2192], ["Si", 0.1667, 0.3333, 0.2192], ["Si", 0.3333, 0.6667, 0.2192], ["Si", 0.3333, 0.1667, 0.2192], ["Si", 0.5, 0.5, 0.2192], ["Si", 0.6667, 0.8333, 0.2192], ["Si", 0.5, 1.0, 0.2192], ["Si", 0.6667, 0.3333, 0.2192], ["Si", 0.8333, 0.6667, 0.2192], ["Si", 0.8333, 0.1667, 0.2192], ["C", 0.1667, 0.6667, 0.2329], ["C", 0.3333, 0.0, 0.2329], ["C", 0.1667, 0.1667, 0.2329], ["C", 0.3333, 0.5, 0.2329], ["C", 0.5, 0.8333, 0.2329], ["C", 0.5, 0.3333, 0.2329], ["C", 0.6667, 0.6667, 0.2329], ["C", 0.8333, 0.0, 0.2329], ["C", 0.6667, 0.1667, 0.2329], ["C", 0.8333, 0.5, 0.2329], ["C", 0.0, 0.8333, 0.2329], ["C", 0.0, 0.3333, 0.2329], ["H", 0.1667, 0.6667, 0.2562], ["H", 0.3333, 0.0, 0.2562], ["H", 0.1667, 0.1667, 0.2562], ["H", 0.3333, 0.5, 0.2562], ["H", 0.5, 0.8333, 0.2562], ["H", 0.5, 0.3333, 0.2562], ["H", 0.6667, 0.6667, 0.2562], ["H", 0.8333, 0.0, 0.2562], ["H", 0.6667, 0.1667, 0.2562], ["H", 0.8333, 0.5, 0.2562], ["H", 0.0, 0.8333, 0.2562], ["H", 0.0, 0.3333, 0.2562], ["O", 0.0401, 0.3271, 0.8798], ["O", 0.3688, 0.6875, 0.9653], ["O", 0.7936, 0.1965, 0.8679], ["O", 0.2304, 0.0501, 0.9177], ["O", 0.5063, 0.1776, 0.6699], ["O", 0.9359, 0.9913, 0.7233], ["O", 0.213, 0.7306, 0.7275], ["B", 0.8058, 0.1161, 0.6543], ["B", 0.2705, 0.1854, 0.7919], ["O", 0.0253, 0.3781, 0.7882], ["B", 0.3292, 0.437, 0.9508], ["O", 0.8854, 0.3457, 0.9263], ["B", 0.9591, 0.4867, 0.9357], ["O", 0.1128, 0.9634, 0.8523], ["O", 0.3193, 0.5252, 0.6691], ["O", 0.8589, 0.1746, 0.6283], ["B", 0.9763, 0.4951, 0.6645], ["O", 0.1325, 0.1211, 0.8019], ["O", 0.6017, 0.767, 0.8534], ["B", 0.0479, 0.7609, 0.789], ["B", 0.1946, 0.6985, 0.7566], ["B", 0.9043, 0.3136, 0.7122], ["B", 0.3282, 0.4602, 0.6447], ["B", 0.4125, 0.6114, 0.6903], ["O", 0.6281, 0.8367, 0.6304], ["O", 0.8371, 0.174, 0.9646], ["O", 0.9909, 0.5954, 0.9164], ["Si", 0.9311, 0.8512, 0.7083], ["O", 0.964, 0.6213, 0.7992], ["O", 0.8911, 0.3686, 0.7385], ["O", 0.6726, 0.3006, 0.6326], ["O", 0.6191, 0.4521, 0.713], ["O", 0.4701, 0.7584, 0.6901], ["O", 0.8575, 0.0343, 0.6673], ["B", 0.7188, 0.8769, 0.8399], ["B", 0.408, 0.5943, 0.9072], ["B", 0.4564, 0.7022, 0.8578], ["B", 0.0422, 0.2273, 0.8979], ["B", 0.9991, 0.8341, 0.962], ["O", 0.2635, 0.4626, 0.8022], ["O", 0.4992, 0.7209, 0.9216], ["O", 0.3225, 0.1595, 0.9639], ["Si", 0.4472, 0.391, 0.7094], ["O", 0.377, 0.3224, 0.7987], ["O", 0.1405, 0.1837, 0.8941], ["B", 0.3766, 0.1812, 0.7474], ["B", 0.8343, 0.0314, 0.7162], ["O", 0.3259, 0.467, 0.9222], ["B", 0.9181, 0.3287, 0.8716], ["O", 0.8693, 0.7042, 0.965], ["O", 0.9198, 0.6965, 0.8698], ["O", 0.4618, 0.4948, 0.6323], ["O", 0.9731, 0.8957, 0.6742], ["B", 0.8194, 0.5208, 0.7972], ["B", 0.1796, 0.8326, 0.7177], ["B", 0.0131, 0.9927, 0.7934], ["O", 0.699, 0.6069, 0.7549], ["O", 0.7833, 0.143, 0.7808], ["O", 0.4612, 0.483, 0.9646], ["O", 0.1718, 0.6938, 0.8728], ["Si", 0.9576, 0.8631, 0.8677], ["O", 0.3573, 0.2909, 0.7369], ["O", 0.3787, 0.3, 0.6793], ["O", 0.1259, 0.8021, 0.6326], ["B", 0.1677, 0.4802, 0.7858], ["O", 0.9979, 0.9632, 0.9653], ["B", 0.1184, 0.0552, 0.9049], ["O", 0.4964, 0.9637, 0.63], ["O", 0.878, 0.1748, 0.7136], ["O", 0.367, 0.7073, 0.629], ["B", 0.2357, 0.9741, 0.8425], ["O", 0.6324, 0.8217, 0.9645], ["B", 0.6989, 0.5872, 0.7257], ["O", 0.99, 0.6283, 0.6699], ["B", 0.4879, 0.1392, 0.8486], ["B", 0.4963, 0.8337, 0.6332], ["B", 0.2619, 0.7604, 0.8497], ["O", 0.4653, 0.1436, 0.7333], ["O", 0.3726, 0.7395, 0.8418], ["O", 0.1979, 0.3571, 0.9649], ["O", 0.6465, 0.2986, 0.9651], ["O", 0.1998, 0.3627, 0.6312], ["O", 0.5174, 0.9756, 0.7146], ["B", 0.6633, 0.1744, 0.8598], ["B", 0.4234, 0.0241, 0.7165], ["O", 0.3419, 0.1755, 0.6341], ["B", 0.628, 0.2022, 0.6554], ["O", 0.4795, 0.1569, 0.928], ["O", 0.0062, 0.5148, 0.9638], ["O", 0.0091, 0.8631, 0.7929], ["O", 0.7138, 0.5545, 0.8036], ["B", 0.6382, 0.5735, 0.782], ["O", 0.9503, 0.1669, 0.9215], ["O", 0.779, 0.3847, 0.7877], ["O", 0.2154, 0.5915, 0.7665], ["O", 0.0458, 0.8139, 0.7224], ["O", 0.8642, 0.6735, 0.6323], ["O", 0.246, 0.8585, 0.8332], ["O", 0.9457, 0.3924, 0.686], ["O", 0.9186, 0.4537, 0.8657], ["O", 0.9991, 0.0069, 0.63], ["B", 0.5551, 0.1656, 0.9529], ["O", 0.3943, 0.594, 0.8781], ["O", 0.2843, 0.9569, 0.7051], ["O", 0.5189, 0.0345, 0.9659], ["O", 0.7117, 0.9678, 0.8194], ["O", 0.1676, 0.7887, 0.7735], ["O", 0.4382, 0.5393, 0.7119], ["O", 0.7794, 0.7013, 0.7081], ["B", 0.4086, 0.218, 0.6606], ["O", 0.8505, 0.8964, 0.8488], ["B", 0.5596, 0.8816, 0.7062], ["B", 0.9946, 0.7088, 0.6457], ["B", 0.5012, 0.7451, 0.9507], ["Si", 0.8689, 0.3154, 0.7728], ["O", 0.1296, 0.8357, 0.9654], ["B", 0.8916, 0.2293, 0.9378], ["B", 0.342, 0.1224, 0.936], ["O", 0.3075, 0.112, 0.7721], ["O", 0.3553, 0.1114, 0.8411], ["Si", 0.0009, 0.6113, 0.8811], ["O", 0.702, 0.138, 0.6668], ["O", 0.5107, 0.5709, 0.7878], ["O", 0.9938, 0.473, 0.6347], ["O", 0.5289, 0.0481, 0.863], ["B", 0.7988, 0.0396, 0.7959], ["B", 0.9421, 0.9802, 0.6569], ["O", 0.6218, 0.2652, 0.8459], ["B", 0.3837, 0.4533, 0.7965], ["O", 0.8915, 0.9962, 0.7861], ["O", 0.6957, 0.9147, 0.7136], ["O", 0.9893, 0.9279, 0.9007]]}, "definitions": "The barrier for holes is the channel's valence edge less the insulator's, and that for electrons is the insulator's conduction edge less the channel's. By our own rule, the glass's valence edge passes over one filled level for every 20 anions, which in oxides usually puts it 0.2 to 0.7 eV under the highest, and with nitrogen can put it further. Its conduction edge passes over up to as many empty levels that are spread over fewer than ten atoms.", "run_times": ["r²SCAN and HSE06 on the channel's crystal (8 atoms): 8 s on 16 vCPUs (Intel Xeon).", "melt, quench and vibrations of the glass with PET-MAD, 6 runs (130 atoms): 2,673 to 3,858 s each on 4 vCPUs (AMD EPYC).", "r²SCAN relaxation of the glass in the DFT code, 6 runs (130 atoms): 301 to 851 s each on 16 vCPUs (AMD EPYC).", "levels of the glass in the DFT code, once with HSE06 and twice with dielectric-dependent PBE0, 6 runs (130 atoms): 257 to 444 s each on 16 vCPUs (AMD EPYC).", "melt and quench of the insulator on the channel with PET-MAD, 10 runs (300 atoms): 633 to 1,899 s each on 16 vCPUs (AMD EPYC, Intel Xeon).", "r²SCAN relaxation of the stack in the DFT code, 10 runs (396 atoms): 309 to 630 s each on 16 vCPUs (Intel Xeon)."]}